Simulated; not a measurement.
{"title": "Selective deposition: the packing of a layer of SiMe₂(NMe₂)₂ [bis(dimethylamino)dimethylsilane] on bare Mo(110)", "series": [{"series": "Selective deposition: a layer of SiMe₂(NMe₂)₂ [bis(dimethylamino)dimethylsilane] on each surface", "what_changes": "the surface"}, {"series": "Selective deposition: a layer of each inhibitor on bare Mo(110)", "what_changes": "the inhibitor"}], "layer": "a layer of SiC₆H₁₇N₂ from SiMe₂(NMe₂)₂, held by C–Mo and N–Mo bonds", "equation": "SiMe₂(NMe₂)₂ → SiC₆H₁₇N₂* + ½ H₂", "notation": "A star marks what is bound to the surface.", "method": {"slab": "The slab was cut from the bulk crystal, with 4 atomic layers. The lowest 2 are held at the bulk's places. Its pattern was then repeated in a wider cell. For this record DFT relaxed all but the 44 held atoms of the slab's 88 (Mo₈₈), in a periodic cell of 12.96 by 13.34 Å at 117° (1.54 nm²) that is 25 Å high.", "dft": "Plane-wave PAW DFT, with a cutoff of 510 eV (around which the plane waves fade out), a 2×2 mesh of k-points shifted from Γ by 0.5 and 0.5 of a step, Gaussian smearing of 0.2 eV and a dipole correction. Each gas is one molecule in a box, at the same cutoff. Structures were converged on r²SCAN+rVV10's own forces, nearly always to 0.04 eV/Å, and to 0.1 unless a doubt says otherwise, by our optimiser, in which a learned potential only chooses the next point. Each energy is then a single point with a search for lower electronic states, magnetic ones included. The values in optB88-vdW, rev-vdW-DF2 and RPBE are such single points on r²SCAN+rVV10's structures, and not those methods' own minima or saddles. RPBE has no dispersion term, so can put a state that dispersion binds, as it does a large adsorbed molecule, far too high.", "form": "Its form is the product of a first reaction on the clean face: scission of one of its C–H bonds. Our rule on r²SCAN+rVV10's rates picked it as the likeliest to last, of the forms that were calculated. The hydrogen that it leaves on the face is taken to go as H₂, with no barrier calculated. The fragment may well go on to lose more, which this layer leaves out.", "search": "Molecules were added one at a time, from 405 starts in all, which the potential PET-MAD (PET-MAD-S 1.6, learned from r²SCAN without spin), with D3(BJ) added, relaxed and ranked. The molecules could change their sites, and evenly spaced starts were tried too. The best were also annealed from 450 K with a second learned potential. At each listed coverage DFT took a few steps from the best few of each search, and relaxed the lowest. A lower packing may exist."}, "known_errors": ["This method's transition states missed our check against measurements: r²SCAN+rVV10 put 18 of 19, mostly of small molecules on silicon and metals, lower against the gas than experiments do, and was off by 0.38 eV on average (76% of their mean size, or 3.7 decades in a rate at 250 °C), and rev-vdW-DF2 by 0.30 eV (59%). A second check judged r²SCAN+rVV10's mean errors by pass marks that we fixed beforehand. Its measurements are mostly of small molecules, and its desorptions mostly of weakly bound ones, near 200 K. The 55 free-energy barriers to desorption from metals were 22% off, mostly too high, which passes, but is no better than guessing one value for all (rev-vdW-DF2 was 30% off, mostly too low, and misses). Without Au and Ag r²SCAN+rVV10's error is 32%, which would miss. The 31 on bare oxides and graphite were 18% off, which passes (rev-vdW-DF2 was 29% off, and misses). The 20 prefactors of desorption were 1.5 decades off, mostly too high, which only just passes, but is no better than guessing one value for all. The 16 free-energy barriers to a first reaction on metals were 26% off, mostly too low, which misses (rev-vdW-DF2 was 26% off, mostly too low, and misses). The 14 free-energy barriers to a layer's decomposition on metals were 51% off, mostly too high, which misses, and is no better than guessing one value for all (rev-vdW-DF2 was 50% off, and misses). The worst was four times too high, in a perfect layer that left its fragments no free site, and 3 more layers gave no value. The 10 chances that a precursor reacts at a collision were 4.2 decades off, too high in 8, which misses, and is no better than guessing one value for all (rev-vdW-DF2 was 4.0 decades off, too high in 8, and misses). About half of those references are our estimates from the dose that saturates a face, whereas the calculation is for its best site. The 12 chances that H₂ or CH₄ reacts at a collision with a metal were 1.6 decades off, too high in 12, which passes (rev-vdW-DF2 was 1.0 decades off, too high in 10, and passes). The 43 full layers' densities were 27% off, which misses. On metals the outcome was right for 42 of 43 molecules that react on heating, and 18 of 27 that leave whole, which misses. Another 5 of its slowest cases hadn't ended. No rate was checked for a precursor of Mo, Ru or Hf, on a native oxide, or for any precursor on a layer.", "Of 30 random early layers that were searched again, twice as hard and from another seed, 28 (nine on conductors) were compared in r²SCAN+rVV10, as the other two had since been given another form. The full layer's count changed in 10 (36%), by one molecule in seven and by two in three, so its density is rough. At the same coverage the mean energy of adding moved by 0.05 eV on average (4% of its mean size), either way. The first molecule's moved by over 0.1 eV in five, and by 0.69 eV (32%) at most.", "Every molecule takes one form, that of the first on the clean face, and counts only if it lies about as close to the face as that. Later reactions, such as further bonds to the face or cross-links, are left out, as are the barriers to adding each molecule. The cell holds a whole number of molecules, so the density comes in steps of 0.65 per nm². A real layer has disorder and gaps that so small a cell can't show.", "Energies are electronic ones, extrapolated to no smearing, with no zero-point, thermal or entropy terms and no spin–orbit coupling. They hold for this slab and coverage, and the slab's size wasn't varied for this case.", "These are calculated steps on ideal slabs, and no forecast of whether or where a film grows, even where the methods agree. A rule that we built on such steps called 22 of 50 published cases of selective deposition rightly (44%), where always saying “no selectivity” gets 25."], "doubts": ["Some of these results are doubtful; see the notes after them."], "coverages": {"about": "An energy of adding is the equation's, for each molecule that was added since the row before, and is negative where that is favourable. Heights are those of each molecule's top atom above the clean face's four highest heavy atoms. The hidden share and the widest opening (a circle's diameter) are of the molecules' van der Waals spheres, seen from straight above. The spacing is the mean distance to the nearest molecule's foot. Charges are Bader's, for each molecule's largest fragment. All but the energies are r²SCAN+rVV10's.", "in_order": [{"molecules": 0, "per_nm2": 0.0, "dipole_e_Å": 0.1, "work_function_eV": 4.76}, {"molecules": 1, "per_nm2": 0.7, "energy_of_adding_eV": {"r²SCAN+rVV10": -2.08, "rev-vdW-DF2": -1.85, "optB88-vdW": -1.8, "RPBE": 0.49}, "bonds_to_the_face": {"Si–Mo": {"for_each_molecule": 1.0, "mean_Å": 2.96}, "C–Mo": {"for_each_molecule": 2.0, "mean_Å": 2.46}, "N–Mo": {"for_each_molecule": 2.0, "mean_Å": 2.37}}, "heights_Å": [5.2], "spacing_Å": 13.0, "hidden_share": 0.35, "widest_opening_Å": 7.2, "charge_e": -0.63, "dipole_e_Å": 1.21, "work_function_eV": 3.46}, {"molecules": 2, "per_nm2": 1.3, "bonds_to_the_face": {"C–Mo": {"for_each_molecule": 2.0, "mean_Å": 2.4}, "N–Mo": {"for_each_molecule": 2.0, "mean_Å": 2.43}}, "heights_Å": [5.3, 5.3], "spacing_Å": 7.4, "hidden_share": 0.68, "widest_opening_Å": 5.2, "charge_e": -0.7, "dipole_e_Å": 1.81, "work_function_eV": 2.73}, {"molecules": 3, "per_nm2": 2.0, "is": "the full layer", "bonds_to_the_face": {"C–Mo": {"for_each_molecule": 2.3, "mean_Å": 2.39}, "N–Mo": {"for_each_molecule": 1.7, "mean_Å": 2.5}}, "heights_Å": [5.4, 5.4, 6.0], "spacing_Å": 6.8, "hidden_share": 0.94, "widest_opening_Å": 1.3, "charge_e": -0.74, "dipole_e_Å": 2.09, "work_function_eV": 2.4}, {"molecules": 4, "per_nm2": 2.6, "is": "one more than the full layer", "bonds_to_the_face": {"C–Mo": {"for_each_molecule": 2.8, "mean_Å": 2.44}, "N–Mo": {"for_each_molecule": 0.8, "mean_Å": 2.43}}, "heights_Å": [5.3, 5.7, 6.6, 6.9], "spacing_Å": 5.6, "hidden_share": 0.99, "widest_opening_Å": 0.4, "charge_e": -0.71, "dipole_e_Å": 1.97, "work_function_eV": 2.53}]}, "full_layer": {"criterion": "By our own criterion the layer is full once further molecules would each gain over 1.5 eV less than the first, on average. That is, roughly and within bounds of our own, how much more weakly a molecule could bind and still be taken up and stay at 200 °C.", "molecules": 3, "per_nm2": 2.0, "count_by_each_method_among_the_listed_coverages": {"r²SCAN+rVV10": 3, "rev-vdW-DF2": 3, "optB88-vdW": 3, "RPBE": 3}}, "values": [{"quantity": "the energy of adding the first molecule", "eV": {"r²SCAN+rVV10": -2.08, "rev-vdW-DF2": -1.85, "optB88-vdW": -1.8, "RPBE": 0.49}, "agreement": "The slab's 3 methods with dispersion agree on the sign, and span 0.28 eV, or 13% of r²SCAN+rVV10's value. RPBE, without dispersion, has the opposite sign to r²SCAN+rVV10."}, {"quantity": "the mean energy of adding a molecule, up to the full layer", "eV": {"r²SCAN+rVV10": -1.44, "rev-vdW-DF2": -1.24, "optB88-vdW": -1.29, "RPBE": 1.23}, "agreement": "The slab's 3 methods with dispersion agree on the sign, and span 0.20 eV, or 14% of r²SCAN+rVV10's value. RPBE, without dispersion, has the opposite sign to r²SCAN+rVV10."}], "notes": ["On a 3×3 mesh of k-points, r²SCAN+rVV10 moves the first molecule's energy by +0.01 eV (0%).", "On a 3×3 mesh of k-points, r²SCAN+rVV10 moves the full layer's mean energy by -0.02 eV (1%).", "optB88-vdW's values are less sure, since the program warned of the cell with 4 molecules (density in vacuum).", "rev-vdW-DF2's values are less sure, since the program warned of the cell with 4 molecules (density in vacuum).", "RPBE's values are less sure, since the program warned of the cell with 4 molecules (density in vacuum)."], "structure": {"about": "The full layer as r²SCAN+rVV10 relaxed it, in Å, without the hydrogens on carbon. The vacuum lies along +z.", "cell_in_the_plane": [[12.96, 0.0], [-6.1, 11.86]], "molecules": ["Si 3.20 12.50 15.52; C 3.09 10.92 14.59; C 3.07 12.23 17.38; C 1.87 14.91 15.52; N 1.81 13.52 15.05; C 0.56 12.95 15.58; C 5.84 12.46 15.52; N 4.72 13.39 15.23; C 4.96 14.57 16.09", "Si -2.79 8.48 15.53; C -2.66 10.06 14.61; C -2.67 8.73 17.40; C -1.51 6.05 15.51; N -1.41 7.45 15.06; C -0.14 7.98 15.61; C -5.42 8.59 15.55; N -4.34 7.63 15.23; C -4.62 6.44 16.06", "Si 3.92 4.87 15.78; C 4.95 5.33 14.32; C 4.99 4.19 17.17; C 1.41 3.88 15.53; N 2.81 3.53 15.30; C 3.04 2.23 15.95; C 3.46 7.57 16.21; N 3.06 6.21 16.47; C 2.47 6.07 17.79"], "atoms_of_the_face_that_they_are_bonded_to": "Mo 6.12 6.52 12.62; Mo 4.15 11.33 12.61; Mo 3.46 5.91 12.63; Mo 7.98 1.65 12.64; Mo 1.54 10.72 12.62; Mo 5.65 3.80 12.54; Mo -1.15 10.30 12.63; Mo -1.49 7.51 12.65; Mo 2.99 3.19 12.75; Mo -3.76 9.71 12.63; Mo 8.71 7.05 12.76; Mo 10.71 2.12 12.75"}, "notes_on_the_results": {"doubts": ["The program warned of the cell with 4 molecules (density in vacuum)."]}, "run_times": ["search for a layer's packing with the learned potential PET-MAD and D3(BJ), 4 runs (114 to 192 atoms): 178 to 769 s each on 32 vCPUs (AMD EPYC, Intel Xeon).", "r²SCAN+rVV10 relaxation, with the learned potential PET-MAD choosing the steps, 3 runs (88 to 140 atoms): 90 to 244 s each on 16 vCPUs (AMD EPYC).", "r²SCAN+rVV10 single point, with a search for lower electronic states, 8 runs (88 to 192 atoms): 691 to 1,356 s each on 16 vCPUs (AMD EPYC, Intel Xeon).", "anneals by molecular dynamics, and relaxations with a learned potential, and not DFT, 4 runs (114 to 192 atoms): 143 to 160 s each on one shared H100.", "r²SCAN+rVV10 start of a relaxation, with the learned potential PET-MAD choosing the steps, 20 runs (114 to 192 atoms): 182 to 626 s each on 16 vCPUs (AMD EPYC, Intel Xeon).", "r²SCAN+rVV10 relaxation of a molecule in the DFT code, with the learned potential PET-MAD choosing the steps, 2 runs (2 to 27 atoms): 13 to 38 s each on 8 vCPUs (AMD EPYC).", "r²SCAN+rVV10 single point of a molecule in the DFT code, with a search for lower electronic states, 2 runs (2 to 27 atoms): 14 to 45 s each on 8 vCPUs (AMD EPYC).", "search for a layer's weakest molecule with the learned potential PET-MAD and D3(BJ) (166 atoms): 51 s on 16 vCPUs (Intel Xeon).", "rev-vdW-DF2 single point, with a search for lower electronic states, 5 runs (88 to 192 atoms): 484 to 663 s each on 16 vCPUs (AMD EPYC).", "optB88-vdW single point, with a search for lower electronic states, 5 runs (88 to 192 atoms): 452 to 585 s each on 16 vCPUs (AMD EPYC).", "RPBE single point, with a search for lower electronic states, 5 runs (88 to 192 atoms): 559 to 755 s each on 16 vCPUs (AMD EPYC).", "rev-vdW-DF2 single point of a molecule in the DFT code, with a search for lower electronic states, 2 runs (2 to 27 atoms): 14 to 41 s each on 8 vCPUs (AMD EPYC).", "optB88-vdW single point of a molecule in the DFT code, with a search for lower electronic states, 2 runs (2 to 27 atoms): 14 to 44 s each on 8 vCPUs (AMD EPYC).", "RPBE single point of a molecule in the DFT code, with a search for lower electronic states, 2 runs (2 to 27 atoms): 7 to 24 s each on 8 vCPUs (AMD EPYC).", "r²SCAN+rVV10 single point, with a search for lower electronic states, 2 runs (114 to 166 atoms): 649 to 701 s each on 32 vCPUs (AMD EPYC)."]}